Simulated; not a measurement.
{"material": "amorphous Hf₅₇Al₄₃ oxide", "nominal_atomic_percent": {"Al": 15.44, "Hf": 20.47, "O": 64.09}, "how_its_cells_were_made": "The learned potential PET-MAD-S 1.6 cooled 6 melts of about 103 atoms (starting temperature 3800 to 4400 K) at 84 to 97 K/ps, with its pressure corrected to DFT's, to 45% of their starting temperature, and then to 300 K in a few ps. VASP, in r²SCAN+rVV10 without spin, then relaxed each glass's atoms and volume at 0 K. Springs kept the hot anions from pairing. So fast a quench leaves more disorder than a real glass has, and the composition may really crystallise or unmix.", "cell": "Number 1 of 6. One cell's values scatter about the glass's.", "atoms_in_the_cell": {"Al": 16, "Hf": 21, "O": 66}, "structure": {"method": "A learned potential's quench, last relaxed in r²SCAN+rVV10 by our DFT code.", "cubic_cell_side_angstrom": 10.538, "positions_angstrom": {"Al": [[2.02, 9.96, 5.19], [1.02, 5.18, 4.18], [9.45, 2.72, 4.56], [4.0, 6.13, 9.78], [1.67, 2.25, 5.17], [6.89, 9.37, 5.27], [8.67, 6.24, 1.01], [2.49, 6.43, 2.28], [6.96, 1.4, 2.89], [5.11, 6.55, 4.19], [8.35, 4.94, 3.53], [9.27, 0.44, 6.61], [2.72, 0.6, 2.67], [8.52, 3.19, 8.54], [6.3, 3.87, 5.26], [7.52, 7.45, 3.45]], "Hf": [[5.2, 2.31, 8.2], [2.46, 2.92, 9.82], [10.07, 0.92, 9.54], [0.21, 4.96, 7.02], [10.13, 7.76, 4.21], [4.08, 3.59, 3.01], [0.97, 5.84, 10.05], [9.86, 3.27, 1.42], [5.35, 8.34, 1.63], [4.84, 1.06, 5.29], [9.88, 8.39, 8.71], [3.81, 5.0, 6.57], [4.04, 8.12, 7.2], [2.23, 0.11, 8.02], [6.42, 4.07, 0.4], [10.29, 0.25, 2.93], [8.22, 9.35, 0.85], [2.5, 9.13, 0.26], [5.1, 0.92, 0.48], [6.74, 9.36, 8.38], [7.01, 5.91, 8.3]], "O": [[0.85, 9.7, 9.72], [9.08, 1.72, 7.81], [3.38, 2.59, 4.9], [10.25, 6.08, 5.37], [6.41, 8.97, 10.4], [5.82, 2.59, 3.8], [1.25, 6.84, 3.48], [8.86, 4.69, 7.67], [3.39, 10.44, 4.19], [6.85, 3.34, 8.89], [3.36, 6.33, 8.1], [4.74, 4.75, 4.62], [3.53, 3.5, 7.94], [9.58, 0.46, 0.97], [4.13, 7.56, 0.25], [1.17, 1.72, 8.71], [9.53, 0.98, 4.97], [8.57, 9.96, 9.41], [5.1, 4.65, 1.74], [8.18, 7.65, 8.06], [1.01, 4.27, 8.76], [2.35, 8.99, 6.56], [6.0, 5.0, 6.74], [1.5, 10.16, 1.85], [7.82, 5.54, 10.14], [4.19, 6.9, 5.65], [9.07, 6.52, 2.94], [3.78, 1.83, 2.02], [7.79, 10.07, 6.73], [4.09, 7.0, 2.76], [1.3, 1.57, 3.52], [2.77, 5.02, 10.49], [9.44, 7.72, 0.12], [8.05, 3.77, 4.86], [6.65, 10.38, 1.85], [9.17, 2.76, 10.13], [1.09, 2.73, 0.76], [3.99, 0.9, 7.18], [8.82, 1.96, 2.88], [2.35, 4.72, 2.94], [10.42, 10.0, 7.53], [0.61, 9.45, 4.35], [1.99, 5.01, 5.75], [8.23, 8.19, 4.94], [5.94, 2.45, 6.34], [4.64, 2.81, 10.19], [8.01, 4.48, 1.83], [0.41, 6.74, 8.3], [3.29, 9.08, 8.89], [10.22, 5.2, 0.82], [6.58, 0.35, 4.39], [5.9, 0.62, 9.12], [5.74, 7.59, 8.19], [5.96, 8.26, 3.82], [7.26, 7.47, 1.66], [5.47, 5.33, 9.55], [10.15, 4.13, 3.43], [6.84, 5.88, 4.0], [1.62, 0.84, 6.15], [6.54, 2.18, 1.25], [3.14, 0.85, 9.96], [0.26, 3.23, 5.71], [5.43, 9.45, 6.38], [9.18, 9.1, 2.73], [4.03, 9.89, 1.47], [1.72, 7.28, 0.84]]}}, "density": {"method": "The volume that VASP's r²SCAN+rVV10 gave after the learned potential's quench.", "known_error": "It was 4% from the measured density (root mean square) in 45 oxide glasses and dense films.", "g_per_cm3": 7.43}, "thermal_conductivity": {"method": "Calculated by the harmonic theory of Allen and Feldman, in r²SCAN+rVV10 without spin, by our plane-wave PAW DFT code. That relaxed the cell's atoms again at its volume, to 0.003 eV/Å, and found its force constants by perturbation theory, at 500 eV and Γ. They were interpolated to 4×4×4 wavevectors, with the long-ranged forces of the Born charges. A mode's diffusivity sums its couplings to the others by the heat flux, and we gave that sum's delta function a Gaussian's standard deviation of 1.3 meV, which is four spacings of the lower half of the modes. The modes have Bose–Einstein statistics, and the structure is frozen at every temperature. Anharmonicity, the long free paths of sound waves, any electrons' heat and a film's interfaces are left out.", "known_error": "It usually reads low, and it failed its check on films. For about 55 bulk oxide glasses at room temperature, it gave a median 0.8 of the measured value, and 0.65 to 1.1 for eight in ten. About a quarter of those were measured as diffusivities, which we multiplied by our own heat capacities. For 19 oxide and nitride films the median was 0.8 too, but that range was 0.5 to 1.6, and it predicted the changes between one laboratory's films no better than assuming none. In–Zn and In–Ga–Zn oxides read 0.45 to 0.75, and no oxide of Hf or Zr could be checked. Other temperatures are nearly unchecked, and the cold values can be much lower still, as Si₃N₄'s was at 100 K.", "at_300_k_w_per_m_k": 0.859, "along_x_y_and_z_at_300_k_w_per_m_k": [0.883, 0.845, 0.848], "by_temperature_w_per_m_k": {"100 K": 0.362, "150 K": 0.535, "200 K": 0.675, "250 K": 0.781, "300 K": 0.859, "400 K": 0.959, "500 K": 1.02, "600 K": 1.05}}, "dielectric_response": {"method": "Perturbation theory in r²SCAN+rVV10 by our DFT code, on a shifted 2×2×2 mesh, with the ions' part from the harmonic modes at Γ. One soft mode can dominate that part in a cell.", "known_error": "These weren't themselves checked against measurements. In 356 oxide cells both constants were a median 2% above those of a method in VASP, whose static constant erred by about 25% against measured oxides. That one was 1.6 to 1.8 times too high for five of nine films with much La or Zr, and only 0.4 to 0.6 of the four highest measured constants, those of Nb₂O₅, SrTa₂O₆, LaLuO₃ and a bismuth borate.", "electronic_dielectric_constant": 3.85, "static_dielectric_constant": 16.6, "mean_born_charges_e": {"Al": 3.02, "Hf": 4.85, "O": -2.28}}, "run_times": ["r²SCAN+rVV10 relaxation, perturbation theory with a field and Allen–Feldman sums in our DFT code (103 atoms): 703 s on 16 vCPUs (AMD EPYC)."]}